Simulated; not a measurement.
{"formula": "Ag2GeO3", "space_group": "P2_12_12_1", "property": "band gap", "method": {"name": "HSE06, without phonons or spin–orbit coupling, but for the values that name the coupling", "program": "dft", "known_error": "In our tests on 80 compounds of Cu or Ag, HSE06 missed the measured gap by 0.35 eV on average, and was usually too narrow."}, "notes": ["HSE06's band edges were sought on its k-mesh, at points where the ground state's bands lie at or near their edges, and where its own levels pointed to a narrower gap. So a place that symmetry doesn't fix is usually taken from those bands, and is only rough.", "Coordinates of k are in the reciprocal axes of the conventional cell."], "structure": {"cell": {"a": 4.655, "b": 6.989, "c": 10.562}, "sites": [["Ag", "4a", 0.0176, 0.1038, 0.2732], ["Ag", "4a", 0.0906, 0.129, 0.6245], ["Ge", "4a", 0.0195, 0.6319, 0.5646], ["O", "4a", 0.1507, 0.9154, 0.9592], ["O", "4a", 0.1947, 0.6435, 0.7108], ["O", "4a", 0.2277, 0.3279, 0.9404]], "relaxed_in": "r²SCAN", "starting_structure": "a calculated one from the Materials Project"}, "values": {"band_gap_eV": 1.31, "gap_type": "indirect, but nearly direct", "valence_top_at": "near k = (0, 0.25, 0)", "conduction_bottom_at": "Γ", "least_direct_gap_eV": 1.33, "least_direct_gap_at": "Γ", "band_gap_with_spin_orbit_eV": 1.3}, "measured": ["Measured on Ag2GeO3 (phase not stated): band gap 1.8 eV."], "ground_state": {"method": "r²SCAN", "program": "dft", "energy_above_hull_meV_per_atom": 15, "band_gap_eV": 0.43, "magnetic_order": "none"}, "notes_on_the_results": {"notes": ["At their nearest, the two edges' k-points lie 0.22 Å⁻¹ apart.", "The gap with spin–orbit coupling is HSE06's, less the 0.01 eV that the coupling takes from the gap in r²SCAN on this structure."]}, "run_times": {"this_property": ["HSE06 single point with band energies (24 atoms, 64 k-points, bands at 1 k-point): 3.5 min on 32 vCPUs (AMD EPYC).", "r²SCAN+SOC single point with band energies (24 atoms, 48 k-points, with a search for the band edges): 18 min on 16 vCPUs (AMD EPYC).", "Together these used 6.5 vCPU-hours.", "Of these, the runs added for a study of the band edges with spin–orbit coupling used 4.7 vCPU-hours."]}}